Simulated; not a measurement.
{"formula": "Mg3HgS4", "space_group": "Pmn2_1", "property": "surface energy and band edges", "of": {"face": "(1 0 0)", "terminations": ["Mg2S2, with MgHgS2 at 2.03 Å beneath it as cut", "MgHgS2, with Mg2S2 at 2.03 Å beneath it as cut"]}, "method": {"name": "r²SCAN on a slab, with HSE06 for the band edges that are marked so", "program": "dft", "known_error": "In our tests on ten faces, ionisation energies were on average 0.4 eV off in HSE06 and 0.8 in r²SCAN, and up to 1.1 and 1.7 too low (MgO), and seven faces' affinities 0.3 and 0.4 eV off on average, and up to 0.9 and 1.2; the surface energy is untested."}, "notes": ["The band edges are the crystal's own, and leave out the face's states in the gap, which either side may hold.", "The cut breaks 6.5 Mg–S (2.45 Å) and 2.2 Hg–S (2.57 Å) bonds per nm², for the two new faces together.", "The slab's two sides differ, so its energy and stress are their means, and any pair of numbers is in the order of the terminations.", "The slab is bare and stoichiometric. A learned potential (PET-OMat) chose its cut and starting positions, from which r²SCAN relaxed it, with its middle held. A reconstruction may have been missed.", "The values leave out spin–orbit coupling.", "The remaining notes are on the crystal's structure and ground state.", "The gap in r²SCAN is typically 20 to 30% too narrow, by our tests."], "structure": {"cell": {"a": 8.114, "b": 7.025, "c": 6.585}, "sites": [["Mg", "2a", 0, 0.1684, 0], ["Mg", "4b", 0.2501, 0.6662, 0.0005], ["Hg", "2a", 0, 0.8333, 0.4975], ["S", "2a", 0, 0.1791, 0.6277], ["S", "2a", 0, 0.8351, 0.1064], ["S", "4b", 0.2413, 0.3389, 0.1282]], "relaxed_in": "r²SCAN", "starting_structure": "a calculated one from the Alexandria database", "slab": {"atoms": 48, "thickness_A": 24.3, "surface_cell": {"a": 6.58, "b": 7.02, "gamma": 90.0}}}, "values": {"mean_surface_energy_J_per_m2": 0.53, "ionisation_energy_eV": [6.51, 6.68], "electron_affinity_eV": [3.84, 4.02], "ionisation_energy_hse06_eV": [6.91, 7.06], "electron_affinity_hse06_eV": [3.68, 3.84], "filled_surface_states_above_valence_top_eV": 0.11, "mean_tensile_surface_stress_averaged_over_directions_N_per_m": 0.1, "outer_atoms_move_out_from_slab_middle_A": [{"S": 0.15, "Mg": -0.38}, {"Mg": -0.44, "Hg": -0.37, "S": 0.08}]}, "ground_state": {"method": "r²SCAN", "program": "dft", "energy_above_hull_meV_per_atom": 29, "magnetic_order": "none"}, "run_times": {"this_property": ["The learned potential PET-OMat, first guess at the structure, which DFT may not use (16 atoms): 7 s on 4 vCPUs (AMD EPYC).", "The learned potential PET-OMat, screening and relaxations of candidate slabs, 3 runs (at most 128 atoms): from 41 s (1 face) to 7.6 min (13 faces) on 16 vCPUs (AMD EPYC), summing to 9.8 min.", "r²SCAN relaxation in a fixed cell, 6 runs (cell with vacuum): from 19 s (32 atoms, 6 k-points, 5 steps) to 37 s (48 atoms, 9 k-points, 6 steps) on 16 vCPUs (AMD EPYC), summing to 2.5 min.", "r²SCAN single point, 8 runs: from 17 s (16 atoms, 36 k-points) to 44 s (32 atoms, 8 k-points, cell with vacuum) on 4 vCPUs (AMD EPYC), summing to 3.7 min.", "r²SCAN single point, 5 runs (cell with vacuum): from 16 s (32 atoms, 12 k-points) to 27 s (48 atoms, 12 k-points) on 16 vCPUs (AMD EPYC), summing to 1.8 min.", "r²SCAN single point with band energies, 3 runs (48 atoms, cell with vacuum): from 36 s (12 k-points, bands at 16 k-points) to 54 s (12 k-points, bands at 20 k-points) on 16 vCPUs (AMD EPYC), summing to 2.2 min.", "r²SCAN single point with band energies, 2 runs (16 atoms, bands at 1 k-point): 14 s (24 k-points) and 17 s (36 k-points) on 4 vCPUs (AMD EPYC).", "HSE06 single point (16 atoms, 36 k-points): 22 s on 16 vCPUs (AMD EPYC).", "HSE06 single point, 3 runs (32 atoms, 4 k-points, cell with vacuum): 26 to 46 s each on 16 vCPUs (AMD EPYC), summing to 1.7 min.", "Together these used 5.2 vCPU-hours.", "These runs were for 3 cuts of its faces together."]}}